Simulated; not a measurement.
{"formula": "CaCo3Ga2", "space_group": "P6/mmm", "property": "magnetic ground state among collinear orders", "method": {"name": "r²SCAN", "program": "dft", "known_error": "On metals of V to Ni other than oxides and halides in our tests, it told rightly whether a magnet has a net moment or is an antiferromagnet in 82 of 96, made strong magnets' net moments 14% too large on average, and gave moments to 13 of 22 that have no magnetic order. Its competing phases and elements may have used any of our builds. Put on one zero, their energies agreed within 0.13 meV per atom in nine of ten, but about one magnetic run in fifty ended in another state."}, "notes": ["The moments are spins alone, and a site's is that within a sphere whose radius is about 0.4 of its atom's shortest bond.", "r²SCAN puts the magnetic metals Cr, Fe and Co too low in energy beside many of their compounds, so one that has been made can seem unstable, most of all where that element is among its competing phases.", "Plain r²SCAN's moments in the antiferromagnetic metals that we tested were about right where the measured ones are large, but 1 to 2 μB too high where those are about 2 μB or less. Plain r²SCAN also gives moments, small or large, to many metals that have no magnetic order."], "caution": "Some of these results are doubtful; see the notes after them.", "values": {"magnetic_order": "antiferromagnetic", "kind_of_order_is_decided_in_this_method": true, "net_moment_μB_per_formula_unit": 0.0, "site_moments_μB": {"Co": [1.69, -1.69]}, "list_of_orders": [{"order": "the ground state's order (spins opposed in none of the Co–Co pairs at 2.55 Å, all at 4.03 Å and none at 4.42 Å)", "energy_meV_per_magnetic_atom": -4.6}, {"order": "parallel spins", "energy_meV_per_magnetic_atom": 0}, {"order": "spins opposed in 1/3 of the Co–Co pairs at 2.55 Å, all at 4.03 Å and 2/3 at 4.42 Å", "energy_meV_per_magnetic_atom": 67}, {"order": "spins opposed in 1/3 of the Co–Co pairs at 2.55 Å, none at 4.03 Å and 2/3 at 4.42 Å", "energy_meV_per_magnetic_atom": 80}]}, "structure": {"cell": {"a": 5.087, "c": 4.054}, "sites": [["Ca", "1a", 0, 0, 0], ["Co", "3g", 0.5, 0, 0.5], ["Ga", "2c", "1/3", "2/3", 0]], "relaxed_in": "r²SCAN", "starting_structure": "a calculated one from the Alexandria database"}, "ground_state": {"method": "r²SCAN", "program": "dft", "energy_above_hull_meV_per_atom": 123}, "notes_on_the_results": {"notes": ["By their coarse meshes of k-points, the list's energies can be several meV off.", "Spins are parallel out to 2.54 Å, and opposed in all of the Co–Co pairs at 4.05 Å and in none at 4.41 Å. The spins form alternating (001) layers, 4.1 Å apart.", "This is the lowest state found from nine collinear starts. The list's distances and energies, per Co, are from rougher runs with fewer k-points, on the structure relaxed from parallel spins. With the two compared states relaxed and with the full k-points, this state lies 14.3 meV per Co below parallel spins. The list leaves out further states, from +91 up."]}}